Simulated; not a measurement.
{"formula": "Ba2Zr3O8", "space_group": "C2/m", "property": "lattice thermal conductivity", "of": {"temperature_K": 600}, "method": {"name": "the phonons' Boltzmann equation with three-phonon, four-phonon and isotope scattering, and wave-like tunnelling between branches, on forces from r²SCAN", "program": "The DFT code, phono3py 4.13 and FourPhonon 1.3, with our own scripts for the force constants", "known_error": "In our test of r²SCAN near 300 K on 7 crystals with such strongly damped phonons, it was typically a factor of 1.4 from the measured value, and mostly too low."}, "notes": ["The crystal is taken as perfectly ordered, and any mixing of its elements on one kind of site, as in a solid solution, would usually lower the conductivity, and greatly if their masses differ widely.", "The conductivity is a mean over directions, for the perfect lattice as it is at 0 K, whether or not that survives to this temperature.", "The force constants were fitted to the forces in 108 randomly displaced supercells, with Born charges found by perturbation theory with r²SCAN.", "The strongest bonds set the cubic forces' share, which says little of a loosely held atom.", "The carriers' medians are weighted by the heat that each mode carries, and that of the free path needn't be the product of the other two. These medians follow whichever modes still carry the heat, so more scattering can raise them.", "Branches are counted from the lowest at each wavevector.", "The phonons' mesh has 630 wavevectors, and a listed mode's share of the heat is that of all its equivalent wavevectors together. The modes nearest Γ also stand for the longer waves that the mesh misses, so their shares, and those of the lowest frequencies, depend on the mesh.", "Tunnelling between branches is in the conductivity, and is left out of the shares of the heat and of the medians.", "An element's sites are numbered in the order in which the structure lists them.", "Wavevectors q are in the reciprocal axes of the conventional cell.", "The remaining notes are on the crystal's structure and ground state.", "The gap in r²SCAN is typically 20 to 30% too narrow, by our tests."], "caution": "Some of these results are doubtful; see the notes after them.", "values": {"conductivity_W_per_m_K": 2.5, "conductivity_by_axis_W_per_m_K": {"a": 2.0, "b": 2.5, "c": 3.0}, "principal_conductivities_W_per_m_K": [2.0, 2.5, 3.1], "isotopically_pure_conductivity_W_per_m_K": 2.5, "conductivity_in_100_nm_grains_W_per_m_K": 2.0, "conductivity_by_axis_within_one_100_nm_grain_W_per_m_K": {"a": 1.6, "b": 2.1, "c": 2.4}, "frequency_below_which_heat_is_carried_in_100_nm_grains_cm-1": {"50%": 58, "90%": 231}, "percent_of_heat_by_the_lowest_three_branches_in_100_nm_grains": 72, "lattice_thermal_diffusivity_mm2_per_s": 1.1, "isochoric_heat_capacity_MJ_per_m3_K": 2.34, "heat_carriers": {"median_free_path_nm": 21, "median_speed_km_per_s": 2.7, "median_lifetime_ps": 6.8, "percent_of_heat_capacity_that_carries_half_the_heat": 0.63}, "frequency_below_which_heat_is_carried_cm-1": {"50%": 50, "90%": 170}, "percent_of_heat_by_frequency_cm-1": {"0 to 50": 49, "50 to 100": 32, "100 to 150": 6, "150 to 200": 4, "200 to 250": 2, "250 to 300": 2, "over 300": 5}, "percent_of_heat_by_branch": {"1": 29, "2": 26, "3": 24, "4": 2, "5": 1, "6": 1, "7 to 39": 17}, "modes_that_carry_the_most_heat": [{"branch": 3, "at": "q = (1/5, 0, 0)", "equivalent_wavevectors": 2, "frequency_cm-1": 30, "speed_km_per_s": 5.2, "lifetime_ps": 27, "percent_of_heat": 3.1}, {"branch": 1, "at": "q = (1/5, 0, −1/9)", "equivalent_wavevectors": 2, "frequency_cm-1": 18, "speed_km_per_s": 2.9, "lifetime_ps": 58, "percent_of_heat": 2.6}, {"branch": 3, "at": "q = (0, 0, 1/9)", "equivalent_wavevectors": 2, "frequency_cm-1": 41, "speed_km_per_s": 5.5, "lifetime_ps": 14, "percent_of_heat": 2.3}, {"branch": 3, "at": "q = (1/5, 1/7, 0)", "equivalent_wavevectors": 4, "frequency_cm-1": 49, "speed_km_per_s": 5.2, "lifetime_ps": 8.7, "percent_of_heat": 2.2}, {"branch": 1, "at": "q = (1/5, 0, 0)", "equivalent_wavevectors": 2, "frequency_cm-1": 12, "speed_km_per_s": 2.5, "lifetime_ps": 79, "percent_of_heat": 2.2}, {"branch": 1, "at": "q = (0, 0, 1/9)", "equivalent_wavevectors": 2, "frequency_cm-1": 23, "speed_km_per_s": 3.1, "lifetime_ps": 35, "percent_of_heat": 1.9}, {"branch": 2, "at": "q = (1/5, 1/7, 0)", "equivalent_wavevectors": 4, "frequency_cm-1": 28, "speed_km_per_s": 3.1, "lifetime_ps": 19, "percent_of_heat": 1.8}, {"branch": 3, "at": "q = (1/5, 0, −1/9)", "equivalent_wavevectors": 2, "frequency_cm-1": 44, "speed_km_per_s": 5.7, "lifetime_ps": 9.8, "percent_of_heat": 1.7}], "heat_capacity_weighted_anharmonic_linewidth_percent_of_frequency": 5.8, "cubic_forces_at_classical_thermal_displacements_percent_of_harmonic": 21, "four_phonon_percent_of_heat_carrying_phonons_scattering": 8, "tunnelling_percent_of_conductivity": 19}, "structure": {"cell": {"a": 12.541, "b": 6.629, "c": 5.563, "beta": 110.55}, "sites": [["Ba", "4i", 0.2814, 0, 0.8352], ["Zr", "2a", 0, 0, 0], ["Zr", "4h", 0, 0.2618, 0.5], ["O", "4i", 0.0912, 0, 0.4027], ["O", "4i", 0.3992, 0, 0.5273], ["O", "8j", 0.0957, 0.2146, 0.8858]], "relaxed_in": "r²SCAN", "starting_structure": "a guess, made by putting other elements into a known structure and scaling its cell"}, "ground_state": {"method": "r²SCAN", "program": "dft", "energy_above_hull_meV_per_atom": 91, "magnetic_order": "none"}, "notes_on_the_results": {"notes": ["The direction of the lowest principal value lies 6° from a.", "The conductivity would be 7% higher without four-phonon scattering, and unchanged in the relaxation-time approximation.", "Our own correction for the longest sound waves, which phono3py's mesh samples poorly, gives 12% of the conductivity.", "The grains' walls are taken to scatter every phonon. The conductivity in grains includes 0.49 W/(m K) of tunnelling, which was calculated again with the walls' scattering added to the modes' widths. The values by axis within one grain include tunnelling.", "Tunnelling isn't calculated again for the mean values without four-phonon scattering and with one isotope of each element, but is held at 0.49 W/(m K).", "By the fitted force constants, the lowest optical mode at Γ is 95 cm⁻¹, with 67% of its kinetic energy on Ba and 30% on Zr (30% on Zr2); and the lowest mode of the waves that double the cell, at q = (1/2, 1/2, 1/2), is 50 cm⁻¹, with 54% of its kinetic energy on Ba, 29% on Zr (15% on Zr2 and 14% on Zr1) and 17% on O. A mode can be low because its atoms are heavy, so these shares needn't show which atom is held most loosely.", "At 600 K its phonons are strongly damped. Heat then also shifts their frequencies, which is left out, and can change the value by a third or more.", "A separate calculation of its harmonic spectrum, by frozen waves, found no imaginary mode at its own wavevectors."]}, "run_times": {"this_property": ["Drawing of randomly displaced supercells: 2 s on 4 vCPUs (AMD EPYC).", "r²SCAN single point, 52 runs: from 8 s (65 atoms, 4 k-points) to 19 s (65 atoms, 2×2×2 k-mesh) on 16 vCPUs (AMD EPYC), summing to 9.2 min.", "r²SCAN single point, 60 runs: from 13 s (39 atoms, 3 k-points) to 25 s (65 atoms, 3 k-points) on 4 vCPUs (AMD EPYC), summing to 19 min.", "r²SCAN DFPT permittivity and Born charges with their ground state (13 atoms, 48 k-points, further k-points of its own for the field's response): 13 s on 16 vCPUs (AMD EPYC).", "phono3py and FourPhonon, phonon Boltzmann transport with three-phonon scattering and randomly sampled four-phonon processes, after a fit of force constants to given forces (13 atoms, 630 three-phonon q-points): 6.7 min on 16 vCPUs (AMD EPYC).", "Together these used 5.6 vCPU-hours."]}}